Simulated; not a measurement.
{"formula": "BaAu2F8", "space_group": "I422", "property": "effective masses", "method": {"name": "r²SCAN without spin–orbit coupling or phonons, as the bare bands' conductivity masses, averaged over each edge's carriers at 300 K", "program": "The DFT code and BoltzTraP2 26.3.1"}, "notes": ["A carrier's mass is the harmonic mean over directions.", "The distance to the next band is the least at one k-point, among the states within 0.1 eV of the edge.", "Spin–orbit coupling on its heavy atoms can change the masses markedly.", "Coordinates of k are in the reciprocal axes of the conventional cell.", "The remaining notes are on the crystal's structure and ground state.", "In our tests on compounds of Rh, Ir, Pd, Pt or Au with oxygen or a halogen, the gap in r²SCAN was typically 30 to 50% narrower than HSE06's, which may itself be too wide.", "With spin–orbit coupling a gap in r²SCAN is usually too narrow, so it needn't be nearer the real one than the gap without."], "caution": "Some of these results are doubtful; see the notes after them.", "structure": {"cell": {"a": 5.823, "c": 11.927}, "sites": [["Ba", "2a", 0, 0, 0], ["Au", "4d", 0, 0.5, 0.25], ["F", "16k", 0.163, 0.3303, 0.8643]], "relaxed_in": "r²SCAN", "starting_structure": "a calculated one from the Alexandria database"}, "values": {"electron_mass_mₑ": 5.8, "electron_masses_by_direction_mₑ": {"in the ab plane": 9.3, "along c": 3.4}, "electron_density_of_states_mass_mₑ": 8.2, "effective_density_of_conduction_states_at_300_K_per_cm3": 5.9e+20, "conduction_bottom_at": "zone-boundary point k = (0.5, 0.5, 0)", "distance_to_the_next_conduction_band_eV": 0.05, "hole_mass_mₑ": 5.2, "hole_masses_by_direction_mₑ": {"in the ab plane": 3.8, "along c": 18}, "hole_density_of_states_mass_mₑ": 6.9, "effective_density_of_valence_states_at_300_K_per_cm3": 4.5e+20, "valence_top_at": "zone-boundary point k = (0, 0, 1)", "distance_to_the_next_valence_band_eV": 0.0}, "ground_state": {"method": "r²SCAN", "program": "dft", "energy_above_hull_meV_per_atom": 23, "magnetic_order": "none"}, "notes_on_the_results": {"notes": ["The remaining notes are on the crystal's structure and ground state.", "The crystal lies 23 meV per atom above another structure of this formula, a measured one (COD 1510360) in space group I-4."], "on_the_method": {"known_error": "We have no test on bands as narrow as its electrons' and holes', whose masses depend strongly on the functional, and whose real carriers often hop as small polarons."}}, "run_times": {"this_property": ["r²SCAN single point with band energies (11 atoms, 75 k-points, bands at 30 k-points): 11 s on 4 vCPUs (AMD EPYC).", "r²SCAN single point with band energies, 4 runs (11 atoms, 75 k-points): from 12 s (bands at 123 k-points) to 27 s (bands at 320 k-points) on 16 vCPUs (AMD EPYC), summing to 79 s.", "BoltzTraP2, band interpolation and Boltzmann transport (11 atoms, 8 bands, 303 irreducible k-points): 7 s on 4 vCPUs (AMD EPYC).", "Together these used 22 vCPU-minutes."]}}